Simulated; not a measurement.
{"formula": "NiO2", "space_group": "R-3m", "property": "effective masses", "method": {"name": "r²SCAN+U+rVV10 without spin–orbit coupling or phonons, as the bare bands' conductivity masses, averaged over each edge's carriers at 300 K", "program": "The DFT code and BoltzTraP2 26.3.1", "known_error": "We have no test on the edges of a gap that may lie between d levels, whose masses depend strongly on the functional and the U."}, "notes": ["A carrier's mass is the harmonic mean over directions.", "The distance to the next band is the least at one k-point, among the states within 0.1 eV of the edge.", "Coordinates of k are in the reciprocal axes of the conventional cell.", "The remaining notes are on the crystal's structure and ground state.", "In a compound of low-spin Fe, Co or Ni without moments, the gap in r²SCAN+U+rVV10 can be too wide as well as too narrow."], "values": {"electron_mass_mₑ": 1.1, "electron_masses_by_direction_mₑ": {"in the ab plane": 0.89, "along c": 1.9}, "electron_density_of_states_mass_mₑ": 3.7, "effective_density_of_conduction_states_at_300_K_per_cm3": 1.8e+20, "conduction_bottom_at": "near k = (0, 0.28, 0.96)", "distance_to_the_next_conduction_band_eV": 0.96, "hole_mass_mₑ": 2.1, "hole_masses_by_direction_mₑ": {"in the ab plane": 2.0, "along c": 2.2}, "hole_density_of_states_mass_mₑ": 7.7, "effective_density_of_valence_states_at_300_K_per_cm3": 5.4e+20, "valence_top_at": "near k = (0.12, 0.13, 0)", "distance_to_the_next_valence_band_eV": 0.53}, "structure": {"cell": {"a": 2.764, "c": 14.424}, "sites": [["Ni", "3a", 0, 0, 0], ["O", "6c", 0, 0, 0.399]], "relaxed_in": "r²SCAN+U+rVV10 (U = 2.4 eV on Ni)", "starting_structure": "a calculated one from the Alexandria database"}, "ground_state": {"method": "r²SCAN+U+rVV10", "program": "dft", "energy_above_hull_meV_per_atom": 173, "magnetic_order": "none"}, "notes_on_the_results": {"notes": ["The remaining notes are on the crystal's structure and ground state.", "Another structure of this formula, one from the Materials Project in space group R-3m too but with its atoms arranged differently, lies 17 meV per atom below the crystal."]}, "run_times": {"this_property": ["r²SCAN+U+rVV10 single point with band energies, 6 runs (3 atoms, 1,323 k-points): from 6 s (bands at 2 k-points) to 8 s (bands at 320 k-points) on 4 vCPUs (AMD EPYC), summing to 43 s.", "BoltzTraP2, band interpolation and Boltzmann transport (3 atoms, 2 bands, 675 irreducible k-points): 15 s on 4 vCPUs (AMD EPYC).", "Together these used 3.9 vCPU-minutes."]}}